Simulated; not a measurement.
{"material": "amorphous SiO₂/largely crystalline HfO₂ with an oxide layer of 75% Po and 25% Dy", "family": "dipole layers between amorphous silica and largely crystalline hafnia", "design": {"dopant": "Dy", "codopant": "Po", "share": 75}, "added_cations_1e14_per_cm2": {"Dy": 1.81, "Po": 5.44}, "method": "Learned potentials made this structure. NEP89 quenched the two films, and PET-MAD relaxed them, and then, with every mass set to 25 u, melted the middle of the stack at 5000 K, held it at 3200 K for 4.5 ps, cooled it to 1400 K in 9 ps and then to 100 K, and relaxed it. r²SCAN in our DFT code at 500 eV (PAW, Γ point, dipole correction) then relaxed it for up to 12 steps, towards 0.12 eV/Å. Atoms tagged 0 stayed where the potentials put them, and those tagged 2 moved as one body. The undoped stacks' and crystalline oxides' values were calculated beforehand in our DFT code, with the same PAW files. A threshold shift is the vacuum step of a blank, which is the same stack with a layer of HfO₂, less this stack's. The learned potential is poor for open 4f shells, so it melted Y in place of Dy, and only the DFT relaxation tells the two apart. There Dy is trivalent, with its 4f electrons held in the core, so their levels are left out of the gap.", "check_against_measurements": "This method missed its check: for six elements, differences between mean shifts were 0.32 V off, where 0.25 was allowed and predicting no change gives 0.44. That supports a large change's direction, and not its size. The other quantities are unchecked. Measured with Dy alone, in other stacks: about −0.25 V from a 1 nm cap, of which an unknown share reached the interface (Van Elshocht et al., Journal of Vacuum Science and Technology B 27, 209, 2009). No measured shift was compared for Po.", "limits": "There is no silicon channel, gate metal or fixed charge, and the layer was put at the interface by hand. The potentials have no explicit long-range electrostatics. PET-MAD's energies favour large dipoles more than r²SCAN's do, so it probably exaggerates differences between layers. The slab's free faces can set its gap. The melt's height is fixed by an assumed volume for each oxide, which the added thickness mostly repeats.", "note": "This is one small glass. Its step scatters from glass to glass by 0.6 to 1.2 V, depending on the layer, so only the mean of many is a prediction. A state's shares are as our DFT code divides it among the atoms, and another division would give other shares.", "caution": "Some of these results are doubtful; see the notes after them.", "zero_of_the_shifts": "The blank only adds HfO₂ to HfO₂, which should shift nothing, yet its vacuum step lies 0.26 ± 0.05 V from that of the stack with no layer, for an unknown cause. So the zero of these shifts is unsure by about that much, and those from the blank were mostly more negative than the measured ones.", "threshold_shift_of_all_cells_V": {"mean": -0.756, "standard_error": 0.068, "cells": 127, "mean_from_the_stack_with_no_layer": -0.495}, "r2SCAN": {"vacuum_step_hafnia_less_silica_eV": -0.979, "slab_gap_eV": 3.196, "highest_filled_state_shares": {"O": 0.95, "Si": 0.0, "Hf": 0.05, "Dy": 0.0, "Po": 0.0}, "lowest_empty_state_shares": {"O": 0.49, "Si": 0.02, "Hf": 0.04, "Dy": 0.01, "Po": 0.43}, "threshold_shift_V": -0.948, "largest_force_left_eV_per_angstrom": 0.451, "dopants": {"Dy": {"effective_coordination_number": 5.58, "oxygen_bond_angstrom": 2.268, "share_of_its_oxygens_on_Si": 0.73, "share_of_its_oxygens_on_Hf": 0.18}, "Po": {"effective_coordination_number": 4.22, "oxygen_bond_angstrom": 2.139, "share_of_its_oxygens_on_Si": 0.43, "share_of_its_oxygens_on_Hf": 0.48}}, "Si_O_Si_bridges": 40, "oxygens_on_one_Si": 16, "O_O_bonds": 0}, "structure_from_the_learned_potentials": {"cell_angstrom": [10.5, 10.5, 29.0], "elements": "O O O O Si O O Si Si Si O O Si O O O O Si Si O O O O O Si Si O Si O O O O O Si Si Si O Si Si Si Si O O O O O O Si O O O O O O O O O O Si Si Si O O Si O O Si O O O Si O O O O O Hf O O Hf O O O O Hf O O O O O O O Hf O Hf O Hf O O Hf O O Hf Hf Hf Hf O Hf Hf O O Hf O O Hf O O O O O O Hf Hf O Hf O O O O O Hf Hf Hf O O Hf O Hf O O Hf O O O O O Dy Po O Po O O Po O Po O Po Po O O O O Dy O O O O", "tags": "10110100000110001001000101100101011111111000110110010101111011101001000121111222212212211111221112221112111221121212212121112112121222221221122211111111111111111111111", "positions_angstrom": [[3.627, 6.711, 11.253], [8.428, 9.501, 7.189], [1.244, 2.376, 9.358], [10.339, 7.941, 9.371], [6.46, 1.243, 5.712], [0.448, 1.033, 11.643], [7.334, 5.438, 5.429], [0.918, 10.482, 6.227], [5.293, 10.36, 7.957], [8.407, 6.592, 5.888], [3.147, 2.494, 5.796], [2.474, 8.27, 9.239], [9.102, 8.195, 10.382], [2.041, 4.934, 5.766], [6.105, 4.55, 7.679], [6.341, 0.931, 7.305], [5.523, 0.164, 9.511], [0.314, 2.493, 8.039], [7.405, 8.448, 7.884], [4.663, 2.625, 9.277], [0.814, 1.424, 6.949], [8.409, 8.034, 5.057], [5.873, 8.886, 7.496], [5.115, 5.111, 9.953], [0.693, 5.272, 6.633], [5.711, 1.694, 10.047], [1.98, 10.328, 15.544], [3.574, 0.929, 5.841], [9.287, 2.164, 8.432], [8.494, 1.156, 11.015], [3.861, 0.274, 7.316], [4.16, 9.312, 11.42], [2.281, 0.068, 5.329], [2.733, 9.139, 10.643], [4.936, 5.809, 11.375], [2.492, 7.026, 12.379], [8.0, 4.965, 12.786], [1.125, 7.941, 8.366], [9.538, 0.374, 11.96], [10.303, 4.532, 15.464], [8.887, 1.025, 15.072], [7.872, 6.982, 7.38], [10.147, 10.115, 5.278], [5.003, 0.852, 5.042], [9.336, 0.552, 13.578], [9.45, 3.582, 10.645], [0.218, 3.897, 7.298], [8.64, 2.411, 9.939], [3.399, 8.986, 17.956], [9.927, 5.966, 5.862], [1.153, 6.205, 7.861], [8.892, 6.864, 11.353], [7.592, 0.254, 5.052], [8.168, 10.23, 15.783], [3.555, 4.084, 7.806], [6.242, 0.492, 13.727], [7.727, 7.409, 13.795], [0.248, 3.713, 14.115], [1.669, 1.571, 10.71], [6.264, 4.364, 6.048], [7.675, 6.491, 12.454], [1.755, 8.358, 11.757], [9.398, 9.328, 11.505], [4.898, 4.13, 8.72], [10.079, 1.35, 16.18], [6.743, 2.852, 5.598], [3.355, 4.049, 6.18], [0.769, 4.288, 16.776], [0.94, 9.397, 7.431], [4.732, 4.597, 5.492], [8.635, 9.6, 5.58], [7.763, 8.479, 9.489], [4.522, 9.466, 22.142], [4.414, 9.551, 15.021], [8.518, 7.6, 20.197], [4.811, 7.148, 16.497], [7.42, 9.409, 19.81], [7.291, 0.72, 23.902], [1.993, 9.464, 21.936], [0.751, 2.467, 23.524], [7.29, 7.722, 23.913], [10.475, 5.826, 18.914], [7.29, 4.215, 23.908], [4.847, 4.22, 23.95], [3.094, 4.187, 16.921], [4.847, 7.714, 23.953], [4.526, 2.469, 22.137], [0.478, 8.135, 16.732], [6.25, 7.845, 19.179], [2.541, 4.225, 20.211], [8.47, 7.291, 16.775], [8.544, 4.445, 20.278], [5.996, 2.467, 23.531], [9.769, 9.466, 22.145], [7.132, 5.909, 19.845], [8.938, 9.536, 18.408], [4.532, 7.022, 18.544], [4.849, 0.719, 23.953], [7.242, 5.975, 21.953], [5.994, 9.466, 23.534], [1.05, 0.389, 18.577], [3.295, 7.633, 20.21], [6.824, 3.503, 16.719], [0.746, 5.967, 23.527], [9.829, 7.73, 18.31], [1.94, 2.357, 19.81], [8.217, 2.426, 17.962], [3.408, 7.717, 22.422], [5.99, 5.968, 23.534], [2.328, 0.16, 10.24], [2.697, 2.442, 17.979], [8.655, 7.718, 22.435], [1.606, 5.68, 12.494], [7.24, 9.468, 21.949], [1.759, 6.104, 19.824], [4.525, 5.969, 22.134], [10.103, 4.221, 23.955], [7.04, 2.584, 9.743], [2.044, 7.72, 23.9], [5.382, 1.586, 11.612], [9.771, 5.97, 22.141], [1.562, 1.408, 16.551], [2.29, 9.495, 19.586], [3.084, 0.723, 20.315], [3.411, 4.218, 22.419], [7.481, 5.026, 18.075], [8.598, 0.622, 20.333], [1.997, 2.469, 21.936], [6.371, 10.496, 18.569], [2.044, 4.214, 23.893], [9.435, 1.01, 18.605], [3.413, 0.717, 22.419], [8.659, 4.219, 22.434], [10.104, 0.718, 23.953], [9.773, 2.471, 22.141], [0.749, 9.464, 23.526], [5.773, 1.715, 16.538], [8.661, 0.718, 22.431], [2.044, 0.715, 23.89], [6.256, 4.338, 14.921], [9.373, 4.184, 18.341], [1.995, 5.973, 21.94], [10.102, 7.715, 23.958], [7.246, 2.473, 21.947], [0.044, 2.676, 19.207], [2.77, 5.931, 18.099], [2.67, 3.712, 13.473], [6.423, 2.727, 13.356], [7.868, 2.284, 14.989], [9.408, 7.889, 15.136], [4.705, 4.809, 12.652], [8.894, 4.3, 16.241], [6.142, 10.296, 16.511], [3.242, 7.418, 13.78], [2.832, 8.5, 15.877], [5.236, 5.54, 19.605], [4.307, 0.269, 13.082], [5.116, 6.133, 14.614], [0.864, 8.094, 19.624], [2.488, 2.511, 11.702], [3.439, 5.122, 15.128], [4.993, 4.135, 17.26], [10.079, 4.781, 12.246], [2.474, 2.732, 15.477], [4.501, 2.404, 13.913], [10.256, 6.05, 14.749], [6.242, 6.711, 11.731]]}, "structure_after_r2SCAN": {"cell_angstrom": [10.5, 10.5, 29.0], "elements": "O O O O Si O O Si Si Si O O Si O O O O Si Si O O O O O Si Si O Si O O O O O Si Si Si O Si Si Si Si O O O O O O Si O O O O O O O O O O Si Si Si O O Si O O Si O O O Si O O O O O Hf O O Hf O O O O Hf O O O O O O O Hf O Hf O Hf O O Hf O O Hf Hf Hf Hf O Hf Hf O O Hf O O Hf O O O O O O Hf Hf O Hf O O O O O Hf Hf Hf O O Hf O Hf O O Hf O O O O O Dy Po O Po O O Po O Po O Po Po O O O O Dy O O O O", "tags": "10110100000110001001000101100101011111111000110110010101111011101001000121111222212212211111221112221112111221121212212121112112121222221221122211111111111111111111111", "positions_angstrom": [[3.486, 6.666, 11.092], [8.428, 9.501, 7.189], [1.228, 2.415, 9.392], [10.28, 7.924, 9.329], [6.46, 1.243, 5.712], [0.367, 1.358, 11.767], [7.334, 5.438, 5.429], [0.918, 10.482, 6.227], [5.293, 10.36, 7.957], [8.407, 6.592, 5.888], [3.147, 2.494, 5.796], [2.416, 8.214, 9.2], [9.09, 8.313, 10.347], [2.041, 4.934, 5.766], [6.105, 4.55, 7.679], [6.341, 0.931, 7.305], [5.482, 0.168, 9.506], [0.314, 2.493, 8.039], [7.405, 8.448, 7.884], [4.588, 2.666, 9.365], [0.814, 1.424, 6.949], [8.409, 8.034, 5.057], [5.873, 8.886, 7.496], [5.153, 5.167, 9.889], [0.693, 5.272, 6.633], [5.674, 1.694, 10.022], [1.181, 9.95, 15.266], [3.574, 0.929, 5.841], [9.287, 2.164, 8.432], [8.448, 1.291, 11.003], [3.861, 0.274, 7.316], [3.89, 9.467, 11.306], [2.281, 0.068, 5.329], [2.502, 9.095, 10.594], [4.856, 5.867, 11.276], [2.405, 6.927, 12.272], [7.723, 5.13, 12.661], [1.076, 7.922, 8.324], [9.505, 0.522, 11.929], [10.1, 4.6, 15.237], [8.738, 1.057, 15.004], [7.872, 6.982, 7.38], [10.147, 10.115, 5.278], [5.003, 0.852, 5.042], [9.184, 0.547, 13.523], [9.291, 3.747, 10.533], [0.218, 3.897, 7.298], [8.571, 2.5, 9.876], [2.884, 8.792, 17.825], [9.927, 5.966, 5.862], [1.153, 6.205, 7.861], [8.775, 7.058, 11.385], [7.592, 0.254, 5.052], [8.089, 10.3, 15.801], [3.555, 4.084, 7.806], [6.011, 0.407, 13.794], [7.461, 7.611, 13.704], [-0.071, 3.732, 13.865], [1.577, 1.495, 10.687], [6.264, 4.364, 6.048], [7.461, 6.685, 12.383], [1.603, 8.239, 11.716], [9.504, 9.508, 11.358], [4.898, 4.13, 8.72], [9.938, 1.494, 16.06], [6.743, 2.852, 5.598], [3.355, 4.049, 6.18], [0.877, 4.574, 16.208], [0.94, 9.397, 7.431], [4.732, 4.597, 5.492], [8.635, 9.6, 5.58], [7.733, 8.556, 9.485], [4.096, 9.272, 21.963], [3.789, 9.886, 15.339], [8.133, 7.385, 19.986], [4.492, 7.1, 16.359], [7.052, 9.242, 19.587], [6.865, 0.526, 23.723], [1.567, 9.271, 21.757], [0.325, 2.273, 23.345], [6.864, 7.528, 23.735], [10.166, 5.539, 18.717], [6.864, 4.021, 23.729], [4.421, 4.027, 23.772], [2.773, 4.028, 16.703], [4.421, 7.521, 23.774], [4.1, 2.275, 21.958], [0.192, 7.837, 16.642], [5.816, 7.661, 19.161], [2.196, 4.02, 20.045], [8.092, 7.274, 16.546], [8.087, 4.242, 20.154], [5.57, 2.273, 23.352], [9.343, 9.272, 21.966], [6.668, 5.749, 19.708], [8.642, 9.306, 18.287], [4.147, 6.89, 18.38], [4.422, 0.525, 23.774], [6.816, 5.781, 21.774], [5.568, 9.272, 23.355], [0.698, 0.19, 18.367], [2.892, 7.454, 20.043], [6.499, 3.372, 16.599], [0.319, 5.773, 23.348], [9.436, 7.446, 18.169], [1.593, 2.169, 19.626], [7.865, 2.244, 17.794], [2.981, 7.523, 22.243], [5.564, 5.774, 23.355], [1.773, -0.016, 10.185], [2.325, 2.321, 17.764], [8.228, 7.525, 22.256], [1.524, 5.58, 12.407], [6.814, 9.274, 21.77], [1.417, 5.892, 19.652], [4.098, 5.775, 21.955], [9.677, 4.027, 23.776], [6.973, 2.593, 9.648], [1.618, 7.526, 23.721], [5.448, 1.508, 11.601], [9.344, 5.776, 21.962], [1.361, 1.113, 16.323], [1.833, 9.284, 19.478], [2.685, 0.524, 20.131], [2.984, 4.024, 22.24], [7.146, 4.917, 17.929], [8.224, 0.459, 20.109], [1.571, 2.276, 21.757], [5.995, 10.184, 18.255], [1.618, 4.02, 23.714], [9.094, 0.789, 18.376], [2.986, 0.523, 22.24], [8.232, 4.025, 22.255], [9.678, 0.524, 23.774], [9.347, 2.277, 21.962], [0.323, 9.271, 23.347], [5.484, 1.614, 16.373], [8.235, 0.524, 22.252], [1.618, 0.521, 23.711], [6.128, 4.309, 14.81], [8.933, 3.962, 18.362], [1.568, 5.78, 21.761], [9.675, 7.521, 23.779], [6.82, 2.279, 21.768], [-0.309, 2.465, 19.058], [2.473, 5.734, 17.957], [2.42, 3.598, 13.316], [6.326, 2.875, 13.276], [7.68, 2.284, 14.877], [9.162, 7.943, 15.039], [4.643, 4.832, 12.52], [8.85, 4.249, 16.218], [5.844, 10.209, 16.141], [3.219, 7.34, 13.635], [2.394, 8.38, 15.8], [4.807, 5.351, 19.399], [4.166, 0.427, 12.95], [4.878, 6.083, 14.548], [0.442, 7.854, 19.483], [2.723, 2.107, 11.63], [3.263, 4.956, 14.893], [4.718, 4.108, 17.007], [9.852, 4.97, 12.148], [2.194, 2.439, 15.192], [4.384, 2.472, 13.742], [9.872, 6.09, 14.457], [6.044, 6.913, 11.635]]}, "notes_on_the_results": {"known_limit": "Where our DFT code holds a lanthanide's 4f shell in the core, it uses pslibrary's PAW files with an added f projector. That projector was set by agreement with VASP, so a repeat in VASP isn't wholly independent. "}, "run_times": ["melt and quench of 2 cells with the learned potential PET-MAD, 64 runs (167 atoms): 2,096 to 4,806 s each on 4 vCPUs (AMD EPYC, Intel Xeon).", "r²SCAN relaxation in our DFT code, 128 runs (167 atoms): 538 to 2,374 s each on 16 vCPUs (AMD EPYC, Intel Xeon).", "HSE06 single point in our DFT code, 4 runs (167 atoms): 766 to 1,958 s each on 16 vCPUs (AMD EPYC, Intel Xeon)."]}